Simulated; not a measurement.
{"formula": "CaMo2Si2C", "space_group": "P4/mmm", "property": "relaxed structure and formation energy", "method": {"name": "r²SCAN", "program": "dft", "known_error": "On alloys and other crystals with few anions or none in our tests, it missed measured formation enthalpies by 0.05 eV per atom and volumes by 1.5% on average. Its competing phases and elements may have used any of our builds. Put on one zero, their energies agreed within 0.13 meV per atom in nine of ten, but about one magnetic run in fifty ended in another state."}, "notes": ["A learned potential took the relaxation's first steps, and DFT finished it. No distortion of lower symmetry was looked for, except any that an order of spins or orbitals brings, so the crystal may be unstable against one.", "The hull is built from a list of measured and predicted phases of these elements, in the same method. Most of those were relaxed by a learned potential and then loosely by DFT, which in a few left the potential's cell as it was.", "In our tests the cohesive energies of 22 transition metals missed by 0.4 eV per atom on average, and a compound carries its elements' errors in proportion.", "The states at the Fermi level are averaged over about 0.1 eV.", "Our list of phases has no other structure of this formula, so none was compared."], "structure": {"cell": {"a": 4.189, "c": 5.427}, "sites": [["Ca", "1a", 0, 0, 0], ["Mo", "2e", 0, 0.5, 0.5], ["Si", "2h", 0.5, 0.5, 0.2209], ["C", "1b", 0, 0, 0.5]], "relaxed_in": "r²SCAN", "before_relaxation": {"source": "a calculated one from the Alexandria database", "space_group": "P4/mmm", "cell": {"a": 4.208, "c": 5.441}, "sites": [["Ca", "1a", 0, 0, 0], ["Mo", "2e", 0, 0.5, 0.5], ["Si", "2h", 0.5, 0.5, 0.2208], ["C", "1b", 0, 0, 0.5]]}}, "values": {"formation_energy_eV_per_atom": -0.333, "energy_above_hull_meV_per_atom": 69, "cohesive_energy_eV_per_atom": 5.38, "band_gap_eV": 0.0, "states_at_fermi_level_per_eV_per_atom": 0.43, "unenhanced_sommerfeld_coefficient_mJ_per_K2_per_mol_of_atoms": 1.02, "density_g_per_cm3": 5.24, "volume_Å3_per_atom": 15.87, "magnetic_order": "none", "dimensions_of_bonding": 3, "is_polar": false, "nearest_neighbours_Å": {"Mo–C": 2.09, "Si–Si": 2.4, "Ca–C": 2.71}, "neighbours": {"Ca": "2 C at 2.71 Å (180° apart), 8 Si at 3.20 Å and 8 Mo at 3.43 Å", "Mo": "2 C at 2.09 Å (180° apart), 4 Si at 2.58 Å, 4 Mo at 2.96 Å and 4 Ca at 3.43 Å", "Si": "1 Si at 2.40 Å, 4 Mo at 2.58 Å and 4 Ca at 3.20 Å [1 more Si at 3.03 Å]", "C": "4 Mo at 2.09 Å and 2 Ca at 2.71 Å [CMo₄Ca₂ octahedron, uneven bonds]"}, "lowest_mixture_of_other_formulas": [{"formula": "Mo5Si3", "space_group": "I4/mcm", "share_of_atoms": 0.533, "formation_energy_eV_per_atom": -0.399, "structure_is_from": "the Materials Project"}, {"formula": "Ca2C3", "space_group": "C2/m", "share_of_atoms": 0.2, "formation_energy_eV_per_atom": -0.28, "structure_is_from": "our own calculations"}, {"formula": "CaSi", "space_group": "Cmcm", "share_of_atoms": 0.173, "formation_energy_eV_per_atom": -0.609, "structure_is_from": "the Materials Project"}, {"formula": "SiC", "space_group": "P6_3mc", "share_of_atoms": 0.093, "formation_energy_eV_per_atom": -0.3, "structure_is_from": "the Materials Project"}], "energy_above_that_mixture_meV_per_atom": 69}, "notes_on_the_results": {"notes": ["The formation energy is relative to fcc Ca, bcc Mo, diamond Si and graphite.", "No lower state came from starting with parallel or opposed spins."]}, "run_times": {"relaxation_and_ground_state": ["The learned potential PET-MAD, first guess at the structure, which DFT may not use (6 atoms): 10 s on 4 vCPUs (AMD EPYC).", "r²SCAN single point, 13 runs: from 5 s (6 atoms, 360 k-points, spin-polarised, light settings) to 22 s (12 atoms, 180 k-points, spin-polarised, light settings) on 4 vCPUs, summing to 2.0 min.", "r²SCAN relaxation (6 atoms, 392 k-points, 6 steps): 10 s on 4 vCPUs (AMD EPYC).", "r²SCAN single point with band energies (6 atoms, 490 k-points, bands at 205 k-points): 9 s on 4 vCPUs (AMD EPYC).", "Together these used 10 vCPU-minutes."]}}